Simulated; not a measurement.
{"what": "The least recoil energy that knocks Hf off a surface, as in sputtering and in the ion step of plasma atomic layer etching", "surface": "amorphous HfO₂ with 6.7 OH per nm², then modified (OH replaced by Cl: 2 in the cell, or 1.7 per nm²)", "kick": "It's given to the Hf atom, along the outward normal.", "series": "Other records change the material, its ending, the modifier, its coverage, the kicked atoms or the angle.", "method": "Born–Oppenheimer molecular dynamics in plane-wave PAW DFT, with r²SCAN in VASP, a cutoff of 400 eV and no dipole correction. It has Γ alone, Gaussian smearing of 0.08 eV, whose free energy it follows, and the PAW files Cl, H, Hf_pv and O.", "search": "The kicked atoms are given one common velocity, and the rest start still, at 0 K. Velocity Verlet moves them on VASP's forces, with no thermostat and a time step that keeps each move under about 0.1 Å. As bonds stretch, the electrons are solved again from spin-polarised starts, and a lower state is taken. A trial near the threshold then goes back to about where that state became the lower. The energy that it still gains is added to the outward motion of the kicked atoms and their ligands. A trial ends once the leading atom has turned back, or has come clear, with whatever it carries, by 2.5 Å more than the covalent radii's sum and at least 4 Å, or by 0.8 Å less once it's over the whole slab and pulled by under 0.2 eV/Å. One that does neither in 1.6 ps or 700 steps, or that nears the slab's next image, counts as not leaving. One that is clear counts as leaving if it has energy to spare. That is its kinetic energy along the normal, less the binding that remains and the numerical drift of the total energy, of which a hot molecule, or one with atoms that weren't kicked, is charged only its rise's share. The binding comes from the slab and the fragment calculated apart, each neutral and as it stands. Kicks are tried until one that takes it off and one that doesn't lie within 6%. That assumes that a stronger kick never does less, which can fail where the atom runs into others or can take them with it. Where that seemed likely, a weaker kick was tried too.", "limits": "This is one site and one direction, and counts only the first flight. What leaves is taken to be neutral, and the electrons stay in their lowest state that was found. Their total spin is free to change, which a real flight may be too quick for, and would then cost more. There are no vibrations, which would spread the threshold, and no spin–orbit coupling, which would lower it for a heavy open-shell atom. It isn't the ion energy at which sputtering begins, since an ion passes on only part of its energy, and that has to be turned outwards.", "check_against_measurements": "Three thresholds in r²SCAN were checked against electron-beam damage. A threshold's largest part is the energy to free an atom, which was checked by 24 elements' cohesive energies, without zero-point or spin–orbit terms. In r²SCAN those are a mean of 0.36 eV (6%) off, and the differences between elements 0.51 eV (25%), of which 94% have the right sign. The three thresholds meet the marks that were set beforehand, and those differences miss theirs, of 20%. Neither check has a surface of this sort, so it's unchecked.", "slab": "Hf₂₈Cl₂H₁₂O₆₁, over 119 Å². The slab was cut from a glass that the learned potential PET-MAD-S 1.6 quenched from the melt, and that r²SCAN+rVV10 relaxed to zero stress. Its lower part is held, and carries three split water molecules. That potential placed the water, and annealed the slab, and r²SCAN+rVV10 then chose among several forms. Of the surface before its modification: This is one patch of 1.2 nm² of one glass, whose sites differ from each other and from other patches'. The modified layer is the lowest, in r²SCAN+rVV10 in our DFT code, of those that learned potentials proposed after 5,017 trial structures. A plasma leaves a layer that is less ordered, and often thicker. Its lattice is r²SCAN+rVV10's, from our DFT code. Its free atoms were relaxed in r²SCAN in VASP, to a largest force of 0.03 eV/Å.", "threshold_in_r²SCAN": {"eV": 12.3, "between_eV": [12.02, 12.68], "found": "as the middle of those two kicks, to within 2.7%", "the_Hf_leaves_just_above_it_as": "HfCl(OH)₃"}, "the_kicked_atoms": {"about": "In r²SCAN, before the kick. Bonds are judged by distance, up to 1.25 times the covalent radii's sum, but none is counted between a compound's cations, and only one for an H on a non-metal. Bader's charges scatter by about 0.1 e between like atoms.", "kicked_mass_Da": 178.5, "depth_of_the_Hf_under_the_highest_atom_Å": 3.57, "bonds_to_the_rest_Å": {"Hf–O": [1.99, 2.0, 2.07, 2.15, 2.2, 2.41], "Hf–Cl": [2.69]}, "in_the_way": "Going straight, a kicked Hf would pass 1.83 Å from O 80. They're 2.15 Å apart at rest, and their covalent radii sum to 2.41. That atom is carried off too.", "Bader_charges_e": {"the_kicked_Hf": 2.62, "mean_of_the_atoms_that_hold_it": {"Cl": -0.73, "O": -1.31}}, "the_slab's_gap_on_these_k_points_eV": 4.38}, "frozen_removal_energy": {"about": "The energy to take the kicked atoms far away with every atom frozen, theirs and the slab's, as single points on the r²SCAN structure. The slab and the free atoms are each neutral, and each the lowest that a few starting spins led to. The other methods start from r²SCAN's electronic states, and only rVV10 has long-range dispersion. Nothing relaxes, so it's more than a desorption energy.", "eV": {"r²SCAN": 24.89, "r²SCAN+rVV10": 25.2, "PBEsol": 24.7, "RPBE": 22.27, "HSE06": 25.17}, "the_methods": "agree that it costs energy", "spread_eV": 2.93, "spread_%_of_r²SCAN's": 11.8, "moments_in_r²SCAN_μB": {"free Hf": 2, "the slab that is left": 4.0}}, "trials_in_r²SCAN": [{"kick_eV": 12.02, "outcome": "the Hf was still attached when the time ran out", "after_fs": 793, "steps_calculated": 701, "highest_rise_Å": 4.57, "drift_of_the_total_energy_%_of_the_kick": 21.8}, {"kick_eV": 12.68, "outcome": "HfCl(OH)₃ leaves", "after_fs": 703, "steps_calculated": 507, "highest_rise_Å": 5.85, "binding_that_remains_eV": 0.15, "spare_eV": 0.05, "drift_of_the_total_energy_%_of_the_kick": 7.1}, {"kick_eV": 21.13, "outcome": "HfCl(OH)₃ leaves", "after_fs": 218, "steps_calculated": 155, "highest_rise_Å": 5.62, "kinetic_energy_along_the_normal_eV": 6.8, "binding_that_remains_eV": 0.17, "spare_eV": 6.44, "drift_of_the_total_energy_%_of_the_kick": 2.2}, {"kick_eV": 35.14, "outcome": "HfCl(OH)₃ leaves", "after_fs": 166, "steps_calculated": 157, "highest_rise_Å": 6.35, "kinetic_energy_along_the_normal_eV": 15.17, "binding_that_remains_eV": 0.29, "spare_eV": 14.72, "gained_by_changes_of_spin_state_eV": 0.06, "drift_of_the_total_energy_%_of_the_kick": 1.0}], "the_slowest_flight_that_left": {"about": "In r²SCAN, after the kick of 12.68 eV. The rise, the kinetic energy and the pull are along the normal, for the centre of mass of the kicked atoms with any ligands that hung on them, less any that have broken away. Their moment is that within the PAW spheres, which hold only part of it.", "columns": ["fs", "rise_Å", "kinetic_energy_eV", "the_cell's_potential_energy_eV", "pull_back_eV_per_Å", "moment_μB"], "rows": [[14.8, 0.53, 10.19, 2.19, 7.87, 0.0], [31.3, 1.01, 6.2, 5.16, 7.7, 0.0], [53.8, 1.5, 3.03, 7.51, 5.09, 0.0], [89.8, 2.01, 1.12, 9.73, 2.22, 0.0], [151.3, 2.5, 0.31, 10.16, -0.02, 0.0], [238.3, 3.0, 0.6, 9.18, -1.87, 0.0], [293.36, 3.51, 0.86, 8.73, -0.22, 0.0], [351.57, 4.01, 0.61, 9.4, 1.54, 0.0], [439.08, 4.5, 0.16, 9.82, -0.83, 0.0], [550.73, 5.0, 0.6, 9.64, -1.1, 0.0], [613.55, 5.51, 0.62, 9.56, 4.9, 0.0]], "hardest_pull_eV_per_Å": 8.44, "at_a_rise_of_Å": 0.72, "as_HfCl(OH)₃_comes_clear": {"angle_from_the_normal_deg": 6, "kinetic_energy_of_its_sideways_motion_eV": 0.0, "kinetic_energy_of_its_rotation_and_vibration_eV": 1.6, "kinetic_energy_of_the_slab_eV": 1.73, "largest_move_of_an_atom_of_the_slab_Å": 2.3}}, "least_energy_of_a_particle_that_could_give_the_kick": {"about": "By the kinematics of one elastic head-on collision, from the r²SCAN threshold. They hold only for one direct hit from behind the atom, as by an electron that has crossed a thin foil, and aren't thresholds for a plasma's ions.", "an_ion_eV": {"He": 144.0, "Ne": 33.8, "Ar": 20.7, "Kr": 14.2, "Xe": 12.6}, "an_electron_keV": 624.0}, "tests_of_the_method": {"The frozen removal energy in r²SCAN on a shifted 2×2 mesh": {"eV": 24.89, "difference_eV": 0.01, "difference_%": 0.0}, "The frozen removal energy in r²SCAN with harder or semicore PAW files at 600 eV": {"eV": 24.68, "difference_eV": -0.21, "difference_%": -0.8}}, "structure": {"about": "In Å, with atoms counted from 0.", "cell": [[11.045, 0.0, 0.0], [-0.301, 10.819, 0.0], [0.0, 0.0, 27.5]], "symbols": ["O", "O", "O", "Hf", "Hf", "O", "O", "O", "Hf", "O", "Hf", "Hf", "O", "O", "O", "O", "O", "Hf", "O", "Hf", "Hf", "O", "O", "O", "O", "O", "O", "Hf", "O", "O", "Hf", "O", "Hf", "Hf", "O", "Hf", "O", "O", "O", "Hf", "O", "H", "H", "O", "H", "H", "O", "H", "H", "O", "Hf", "O", "O", "O", "O", "O", "Hf", "Hf", "O", "O", "Hf", "O", "O", "Hf", "O", "O", "O", "O", "Hf", "O", "Hf", "O", "Hf", "O", "O", "O", "O", "Hf", "O", "Hf", "O", "Hf", "Hf", "O", "O", "O", "O", "Hf", "O", "O", "O", "Hf", "O", "H", "O", "H", "H", "H", "H", "Cl", "O", "Cl", "H"], "positions": [[4.261, 1.958, 4.916], [9.528, 8.735, 4.066], [10.165, 4.413, 4.75], [1.026, 4.792, 4.981], [-0.088, 9.996, 4.558], [4.146, 7.474, 2.655], [6.901, 8.256, 4.61], [1.971, 3.436, 3.627], [3.057, 7.979, 4.209], [5.046, 4.194, 6.951], [2.333, 1.742, 4.914], [5.618, 2.347, 6.356], [9.872, 0.572, 5.287], [7.57, 2.533, 5.751], [1.544, 9.102, 3.87], [0.983, 5.385, 6.872], [2.018, 6.307, 4.3], [8.725, 8.243, 5.782], [9.403, 6.454, 6.39], [8.717, 4.309, 6.109], [5.617, 9.168, 6.042], [10.53, 9.066, 6.431], [4.279, 2.08, 8.061], [5.564, 0.263, 6.567], [1.72, 0.124, 5.932], [3.958, 7.954, 6.117], [6.887, 7.56, 6.973], [8.797, 1.012, 6.78], [7.66, 9.826, 6.836], [9.74, 2.813, 7.216], [-0.152, 6.857, 7.828], [7.726, 4.499, 7.956], [0.732, 10.249, 7.7], [0.517, 3.438, 7.92], [1.548, 3.061, 6.13], [6.206, 5.764, 7.69], [1.466, 8.172, 7.661], [6.846, 1.814, 8.203], [5.192, 9.052, 8.168], [3.387, 7.977, 8.179], [6.962, 5.309, 5.578], [6.879, 6.044, 4.958], [6.892, 8.544, 3.691], [1.034, 0.885, 3.479], [0.503, 1.544, 3.021], [2.618, 3.776, 3.006], [4.565, 9.685, 4.312], [4.377, 10.627, 4.22], [3.936, 6.808, 2.0], [4.164, 6.157, 8.337], [4.064, 3.964, 8.823], [9.37, 8.084, 8.798], [10.012, 0.17, 8.211], [10.325, 5.059, 8.643], [5.821, 4.402, 9.589], [2.766, 10.191, 8.564], [5.254, 0.355, 8.674], [7.325, 8.719, 8.787], [0.999, 1.493, 8.362], [3.86, 2.79, 10.581], [7.441, 3.196, 9.559], [-0.022, 3.122, 10.214], [0.41, 6.876, 9.986], [4.477, 5.074, 12.913], [6.735, 6.865, 9.401], [0.424, 9.848, 9.735], [4.38, 0.217, 10.536], [6.706, 10.448, 9.63], [10.745, 1.038, 9.965], [8.342, 4.677, 10.774], [10.329, 5.11, 10.628], [8.84, 1.769, 10.134], [2.277, 10.142, 10.605], [2.068, 4.054, 9.153], [6.455, 1.97, 10.92], [7.882, 8.535, 10.909], [2.951, 8.141, 10.252], [10.012, 8.534, 10.706], [6.081, 6.123, 12.512], [7.467, 6.499, 11.208], [5.614, 3.303, 13.075], [7.885, 0.42, 11.317], [4.788, 1.666, 11.954], [1.571, 1.183, 11.046], [9.51, 10.459, 11.25], [5.933, 10.953, 12.596], [0.915, 4.957, 11.809], [1.939, 3.249, 11.055], [9.494, 6.756, 11.647], [3.404, 5.272, 11.165], [0.901, 8.58, 11.973], [2.044, 6.702, 11.359], [3.041, 6.772, 13.144], [0.895, 8.898, 12.887], [3.095, 3.091, 12.902], [2.734, 2.913, 13.782], [2.944, 7.063, 14.057], [6.589, 3.268, 13.109], [5.896, -0.665, 13.016], [8.693, 1.875, 13.233], [4.143, 5.178, 14.856], [3.288, -0.187, 13.199], [4.669, 4.723, 15.522]], "held_atoms": [0, 1, 2, 3, 4, 5, 6, 7, 8, 9, 10, 11, 12, 13, 14, 15, 16, 17, 18, 19, 20, 21, 22, 23, 24, 25, 26, 27, 28, 29, 30, 31, 32, 33, 34, 35, 36, 37, 38, 39, 40, 41, 42, 43, 44, 45, 46, 47, 48], "kicked_atoms": [82], "direction_of_the_kick": [0, 0, 1], "moves_of_over_0.2_Å_by_the_end_of_the_trial_at_12.68_eV": {"O 54": [-0.2, -0.46, 0.4], "Hf 56": [0.05, 0.04, 0.2], "O 59": [-0.47, 0.17, 1.41], "Hf 60": [0.03, -0.4, 0.24], "Hf 63": [0.28, -0.72, -0.93], "O 66": [0.13, -0.47, 0.07], "O 67": [0.2, -0.01, -0.17], "O 71": [0.09, -0.16, 0.24], "Hf 72": [0.11, -0.14, -0.1], "O 73": [0.07, -0.39, -0.09], "O 74": [0.06, -0.42, 0.07], "O 76": [0.03, -0.17, -0.11], "O 78": [-0.17, -0.07, -0.19], "O 80": [-0.04, 0.04, 6.15], "Hf 81": [0.0, -0.29, -0.01], "Hf 82": [0.47, 0.34, 5.85], "O 83": [0.07, -0.13, -0.15], "O 85": [-1.18, 0.16, 5.84], "O 89": [0.02, -0.14, -0.66], "O 90": [0.92, -0.09, 0.14], "Hf 91": [0.12, -0.19, -0.1], "O 92": [0.19, -1.0, -0.34], "H 93": [0.85, -0.17, 0.16], "O 94": [3.98, -0.72, 4.25], "H 95": [5.15, -0.71, 2.86], "H 96": [0.49, -0.98, -0.37], "H 97": [-0.31, -0.22, 6.71], "H 98": [-0.36, 0.18, 5.71], "Cl 99": [-0.42, -0.91, 0.45], "O 100": [1.36, -1.38, -1.24], "Cl 101": [-0.23, 2.52, 3.51], "H 102": [1.24, -0.95, -1.04]}}, "run_times": ["r²SCAN relaxation in VASP (103 atoms): 624 s on 32 vCPUs (AMD EPYC).", "single point in VASP (r²SCAN), 9 runs (95 to 103 atoms): 101 to 2,150 s each on 32 vCPUs (AMD EPYC, Intel Xeon).", "single points of a free atom or molecule in VASP, in several spin states (r²SCAN), 5 runs (1 to 8 atoms): 168 to 1,190 s each on 16 vCPUs (AMD EPYC, Intel Xeon).", "a leg of a r²SCAN trajectory in VASP, 18 runs (103 atoms): 1,416 to 5,805 s each on 32 vCPUs (AMD EPYC, Intel Xeon).", "single points in VASP (r²SCAN, r²SCAN+rVV10, PBEsol, RPBE), 2 runs (102 to 103 atoms): 234 to 755 s each on 32 vCPUs (AMD EPYC).", "single points of a free atom or molecule in VASP, in several spin states (r²SCAN, r²SCAN+rVV10, PBEsol, RPBE) (1 atoms): 642 s on 16 vCPUs (AMD EPYC).", "r²SCAN single point in VASP, with Bader's charges by critic2 (103 atoms): 106 s on 32 vCPUs (Intel Xeon).", "single points in VASP (r²SCAN, HSE06), 2 runs (102 to 103 atoms): 801 to 2,045 s each on 32 vCPUs (AMD EPYC, Intel Xeon).", "single points of a free atom or molecule in VASP, in several spin states (r²SCAN, HSE06) (1 atoms): 798 s on 16 vCPUs (Intel Xeon)."]}